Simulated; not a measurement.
{"property": "capture of carriers at a defect's level", "host": "4H-SiC", "formula": "SiC", "space_group": "P6_3mc", "defect": "Se on a site of C", "symbol": "Se_C", "level": "(+2/+1)", "lies_on": "the hexagonal site of C", "series": ["Capture at the levels of Se_C in 4H-SiC", "Capture at the (+2/+1) level of Se_C in 4H-SiC, alone and with a neighbouring defect", "Capture at the (+2/+1) level of defects on a site of C in 4H-SiC", "Capture at the (+2/+1) level of Se on a group-IV site, in several hosts"], "method": "Every value is calculated by DFT, and not measured, in our plane-wave PAW DFT code. Each is under its method's name: the screened hybrid HSE06; DD-r²SCAN, which is r²SCAN with a share of 1/ε∞ = 0.151 of unscreened exact exchange; the middle-range hybrid HISS; or plain r²SCAN, whose gap is too narrow. The cell has 160 sites, on r²SCAN's lattice, with a shifted 2×2×2 k-mesh and smooth cutoffs centred on 390 eV (HSE06 and HISS) and 450 eV (DD-r²SCAN and r²SCAN). Each charge's start came from a search of many sites, shapes and spins in r²SCAN and HSE06. HSE06 relaxed those starts. To find two states that a downhill path joins, one charge's structure is then given the other charge and relaxed. Each method relaxed both states at those spins, and followed each along the line through the minima, with closed shells kept unpolarised. Lower electronic states were searched for at both minima's structures, and not at the other points. The points take a looser SCF tolerance than the default, which moved a test's energy by under 0.2 meV. Where the carrier leaves its orbital on the defect, the difference of the two curves is extended as a straight line. Levels have Kumagai and Oba's correction (Phys. Rev. B 89, 195205), and count from that method's own band edges. The ions beyond the cell are added, as a second vibration that a point charge displaces, to the relaxation energies, Huang–Rhys factors, light, barriers and cross-sections. Cross-sections follow Alkauskas, Yan and Van de Walle (Phys. Rev. B 90, 075202), on each method's anharmonic curves. All take HSE06's electron–phonon coupling with the bands within 26 meV of the edge, uncorrected for the cell's charge, and a point charge's Sommerfeld factor at HSE06's harmonic mean mass. That analysis is by our own code. There is no spin–orbit coupling, dispersion term, vibrational entropy or narrowing of the gap by vibrations.", "lab_check": {"result": "This kind missed most of the marks that were set before it was compared with measurements. Only its levels passed. The figures are HSE06's, mostly for Si, Ge and GaN, and no gate oxide or silicon nitride was checked.", "levels": "Passed in HSE06 and DD-r²SCAN, and missed in the other two. 55 of 57 were found, and missed by 0.13 eV on average (10% of the gap), and by up to 0.67. DD-r²SCAN's missed by 0.13, HISS's by 0.18 and r²SCAN's by 0.28. Differences within a host missed by 0.14 eV, which is 90% of their mean size, though those over 0.2 eV had the right sign in 93% of pairs. The only three in oxides (Ga₂O₃ and ZnO) were all about 0.4 eV too shallow (34 to 71% of their depth). HSE06's gaps of GaN and AlN are 8% too narrow, and the other hybrids' 5 to 16% too wide. Oxides' gaps may be further off.", "relaxation_energies": "Missed. 20 were too large by 0.17 eV on average (53% of the measured mean), as an offset and not a factor, and the other hybrids' were larger still. In GaN about 0.07 eV of that comes from how the measured ones are defined. Changes within a host were good to 28%, and those over 0.1 eV had the right sign in 96% of pairs. Ten phonon energies were 37% too low, largely as they leave out the ions beyond the cell.", "light": "Missed. All 16 energies were too low, by 0.45 eV on average (17%; DD-r²SCAN's missed by 12% and HISS's by 11%) and by up to 1.3 in ZnO, though changes over 0.2 eV within a host all had the right sign. Ten widths in GaN were within 11% on average, but their order was unreliable.", "cross_sections": "Missed badly. 30 of 44 got a value. The 16 that release under three times their relaxation energy were off by a median factor of 10, and by up to 10⁵. The other 14 were off by a median factor of about 6,000, and by up to 10¹⁰ or more, nearly all too low, as were all 7 at attractive centres.", "barriers": "Missed. The cross-sections' own had a value for only 11, which missed by 0.02 eV on average, or as much as their size. Of the 16 classical barriers on the curves, 8 were under 0.1 eV, and the rest were 0.12 to 2.3 eV. So a high barrier or a small cross-section here doesn't show that the real capture is slow."}, "known_error": "A random sample, of 69 levels of 25 defects, was repeated in HSE06 in a cell about twice as large, at one k-point. In gaps over 2 eV the levels moved by 0.3% of the gap on average, the relaxation energies by 1.5% of their mean and the barriers by 5% of theirs. In narrower gaps those were 1.3%, 7% and 27%, the last mostly in a few cases. Cross-sections typically moved under twofold, but at worst by over 10⁵ (in Ge). By the later, fuller set of those repeats, about one in nine distances between the minima, and one in seven Huang–Rhys factors, moved by 10% or more. Searching 26 crossings in all coordinates changed their barriers by about 20% of their mean, and lowered 5 by over 0.1 eV. In a small cell, VASP's HSE06 repeated 172 sums of the two relaxation energies to 0.3% of their mean in the wider gaps, and to 0.5% in the narrower. In one more it ended in another electronic state, and was 55% higher. A barrier that rests on an extended curve is rough. Searching 47 defects again, with three times the random moves, found a state that was over 0.1 eV lower at 5 of their 154 stable charges (3%), all in oxides.", "definitions": "Q is the mass-weighted distance along the straight line from the higher charge's minimum (x = 0) to the lower's (x = 1). A charge's relaxation energy is its energy at the other's structure above its own minimum. Its phonon energy is from the cell's curvature along Q about that minimum, and its Huang–Rhys factor counts the phonons in its relaxation. A barrier on the curves is the least classical energy at which the two states meet, with the carrier at its band's edge. Tunnelling or a crossing off the line can make a real activation energy far lower, and a repulsive centre's field adds to it. Marcus's is (released − λ)²/4λ, for the mean relaxation energy λ, where the two are within twofold. A capture is inverted if it releases more than the final charge's relaxation energy. Light's energies are vertical ones, between the level and that band's edge. They're given where they lie in the gap and both charges keep the carrier on the defect, and don't show that it glows. A width is at half height, for a Gaussian. It takes one vibration along the line for all those in the cell, and so is narrower than they would give wherever soft and stiff ones both take part. A cross-section is for direct capture by many phonons alone, into one final structure, and is the coefficient over √(3kT/m), with the density-of-states mass. It leaves out capture through excited or hydrogen-like states, other vibrations, Auger capture and light, so a real one can be far larger. The carrier is taken to be in its band, though many oxides trap holes by themselves. A host's atom between the sites, with an empty site beside it, has sometimes just swung aside by about 1 Å, with its bonds whole. A small v is a vacancy.", "band_gap_eV": {"HSE06": 3.14, "DD-r²SCAN": 3.5, "HISS": 3.68, "r²SCAN": 2.61}, "level_above_valence_band_eV": {"HSE06": 2.51, "DD-r²SCAN": 2.6, "HISS": 2.91, "r²SCAN": 2.01}, "distance_between_the_minima_u½Å": {"HSE06": 1.43, "DD-r²SCAN": 1.51, "HISS": 1.51, "r²SCAN": 1.42}, "longest_move_of_an_atom_Å": {"HSE06": 0.2, "DD-r²SCAN": 0.22, "HISS": 0.22, "r²SCAN": 0.2}, "part_of_each_relaxation_energy_from_ions_beyond_the_cell_eV": 0.09, "states": [{"charge": 2, "net_spin_μB": 0, "structure_in_HSE06": "One Se lies on a 4-fold site of C, with 4 Si at 2.24 to 2.26 Å.", "relaxation_energy_eV": {"HSE06": 0.62, "DD-r²SCAN": 0.73, "HISS": 0.77, "r²SCAN": 0.62}, "phonon_energy_meV": {"HSE06": 47, "DD-r²SCAN": 50, "HISS": 51, "r²SCAN": 48}, "Huang_Rhys_factor": {"HSE06": 12.0, "DD-r²SCAN": 14.0, "HISS": 14.0, "r²SCAN": 12.0}}, {"charge": 1, "net_spin_μB": 1, "structure_in_HSE06": "One Se lies on a 4-fold site of C, with 4 Si at 2.24 to 2.36 Å.", "relaxation_is_a_rough_one_from_an_extended_curve_in": "HSE06, DD-r²SCAN, HISS and r²SCAN", "relaxation_energy_eV": {"HSE06": 0.29, "DD-r²SCAN": 0.46, "HISS": 0.43, "r²SCAN": 0.33}, "phonon_energy_meV": {"HSE06": 38, "DD-r²SCAN": 44, "HISS": 44, "r²SCAN": 39}, "Huang_Rhys_factor": {"HSE06": 6.2, "DD-r²SCAN": 9.3, "HISS": 8.4, "r²SCAN": 6.9}}], "electron_capture": {"reaction": "Se_C(+2) + e⁻ → Se_C(+1)", "centre": "attractive", "energy_released_eV": {"HSE06": 0.63, "DD-r²SCAN": 0.91, "HISS": 0.77, "r²SCAN": 0.6}, "barrier_rests_on_an_extended_curve_in": "HSE06, DD-r²SCAN, HISS and r²SCAN", "barrier_on_the_curves_eV": {"HSE06": "0.0 to 0.1, by where the extension begins", "r²SCAN": 0.09}, "Marcus's_barrier_eV": {"DD-r²SCAN": 0.04, "HISS": 0.01, "r²SCAN": 0.01}, "absorbed_light_that_frees_the_carrier_eV": {"HSE06": 1.25, "DD-r²SCAN": 1.64, "HISS": 1.54, "r²SCAN": 1.22}, "doubts_on_the_cross_section": "An attractive centre often captures much faster through its hydrogen-like states. A value over 1.2e-13 cm² passes what s-wave scattering allows at 300 K, so it only shows that the capture is very fast.", "direct_multiphonon_cross_section_at_300_K_cm²": {"DD-r²SCAN": 6.8e-14, "HISS": 1.7e-13, "r²SCAN": 2.4e-13}, "its_range_among_the_hybrids_in_decades": 0.4, "in_HSE06": {"coupling_eV_per_u½Å": 0.11, "coupling_taken_at": "Se_C(+1)", "Sommerfeld_factor_at_300_K": 19.0}}, "hole_capture": {"reaction": "Se_C(+1) + h⁺ → Se_C(+2)", "centre": "repulsive", "energy_released_eV": {"HSE06": 2.51, "DD-r²SCAN": 2.6, "HISS": 2.91, "r²SCAN": 2.01}, "Marcus's_barrier_eV": {"DD-r²SCAN": 1.68, "HISS": 2.23, "r²SCAN": 1.25}, "emitted_light_eV": {"HSE06": 1.89, "DD-r²SCAN": 1.86, "HISS": 2.14, "r²SCAN": 1.39}, "its_width_at_0_K_eV": {"HSE06": 0.47, "DD-r²SCAN": 0.49, "HISS": 0.51, "r²SCAN": 0.47}, "doubts_on_the_cross_section": "In HSE06 the capture releases over three times its relaxation energy, where one vibration gives far too little, and other routes usually take over.", "direct_multiphonon_cross_section_at_300_K_cm²": {"HSE06": "under 1e-24", "DD-r²SCAN": "under 1e-24", "HISS": "under 1e-24", "r²SCAN": 2.9e-24}, "in_HSE06": {"coupling_eV_per_u½Å": 0.016, "coupling_taken_at": "Se_C(+1)", "Sommerfeld_factor_at_300_K": 0.0028}}, "agreement_between_methods": {"the_level_lies": {"in the gap's upper half": "HSE06, DD-r²SCAN, HISS and r²SCAN"}, "the_lower_barrier_on_the_curves_is": {"the electron's": "DD-r²SCAN, HISS and r²SCAN"}, "the_electron's_capture_is": {"inverted": "HSE06, DD-r²SCAN, HISS and r²SCAN"}, "the_hole's_capture_is": {"inverted": "HSE06, DD-r²SCAN, HISS and r²SCAN"}, "range_of_λ_among_the_hybrids_as_percent_of_its_mean": 26}, "atoms_in_HSE06": {"orbital_that_takes_the_carrier": "By Löwdin's projections at x = 0.5 and one k-point, which can make like atoms differ, it has 20% on Si2 (mostly p), and 21% on the half of the atoms that is furthest from the defect.", "bonds_and_near_distances_that_change_most_Å_from_+2_to_+1": ["Si2–Se1 2.243 → 2.363", "Si9–C4 1.872 → 1.900", "Si7–C2 1.859 → 1.885", "Si8–C3 1.860 → 1.886", "Si6–C1 1.899 → 1.875", "Si5–C1 1.899 → 1.875"], "columns": "atom | place at x = 0, in Å from the defect's middle | move to x = 1, in Å | moments at x = 0 and 1, in μB | Bader charges likewise", "nearest_atoms": ["Si1 | 0.00 2.11 0.75 | -0.01 -0.03 -0.01 | 0.00 0.01 | 2.83 2.82", "Si2 | 1.83 -1.05 0.75 | 0.16 -0.10 0.07 | 0.00 0.21 | 2.83 2.50", "Si3 | -1.83 -1.06 0.75 | 0.02 0.02 -0.01 | 0.00 0.01 | 2.83 2.82", "Si4 | 0.00 0.00 -2.26 | 0.00 0.00 0.04 | 0.00 0.00 | 2.82 2.81", "C1 | 1.57 -0.90 2.56 | -0.02 0.01 0.03 | 0.00 0.04 | -2.85 -2.91", "Si5 | 0.00 -1.79 3.16 | -0.01 0.01 0.00 | 0.00 0.02 | 2.86 2.86", "Si6 | 1.56 0.90 3.17 | -0.01 0.00 0.00 | 0.00 0.02 | 2.86 2.86", "Si7 | 3.11 -3.59 0.64 | -0.01 0.03 0.01 | 0.00 0.06 | 2.87 2.85", "Si8 | 4.67 -0.89 0.64 | -0.03 -0.01 0.01 | 0.00 0.06 | 2.87 2.85", "Si9 | 3.11 -1.79 3.20 | -0.01 0.00 -0.04 | 0.00 0.07 | 2.86 2.83", "C2 | 3.07 -5.33 0.00 | 0.00 0.01 0.00 | 0.00 0.01 | -2.86 -2.86", "C3 | 6.18 0.00 0.00 | -0.01 0.00 0.00 | 0.00 0.01 | -2.86 -2.86", "C4 | 3.09 -1.78 5.07 | 0.00 0.00 -0.01 | 0.00 0.01 | -2.86 -2.86"]}, "curves_in_HSE06": {"columns": "x | Q in u½Å | the cell's energy in eV above its own minimum, of Se_C(+2) | of Se_C(+1). Brackets mark a point that the curve leaves out, as one charge's electrons are changing their state there or before it, and a dash one that wasn't obtained.", "points": ["-2.08 | -2.97 | 2.610 | (2.751)", "-1.55 | -2.21 | 1.409 | (1.584)", "-1.03 | -1.47 | 0.608 | (0.807)", "-0.51 | -0.73 | 0.145 | (0.354)", "0.00 | 0.00 | 0.000 | (0.172)", "0.25 | 0.36 | 0.034 | 0.120", "0.50 | 0.71 | 0.135 | 0.067", "0.75 | 1.07 | 0.300 | 0.020", "1.00 | 1.43 | 0.529 | 0.000", "1.70 | 2.42 | 1.490 | 0.209", "2.15 | 3.07 | 2.368 | 0.624", "2.67 | 3.81 | 3.618 | 1.416", "3.20 | 4.57 | 5.185 | 2.615"]}, "host_crystal": {"primitive_cell_Å": ["3.0779 0.0000 0.0000", "-1.5390 2.6655 0.0000", "0.0000 0.0000 10.0772"], "supercell_matrix": [[0, 4, 0], [2, -1, -1], [-5, -2, 0]], "nearest_image_Å": 12.3, "means_over_directions_in_r²SCAN": {"optical_permittivity": 6.64, "static_permittivity": 10.0, "mean_longitudinal_optical_phonon_meV": 121}, "masses_of_one_band_and_valley_in_HSE06": {"electron": {"density_of_states": 0.35, "harmonic_mean": 0.34}, "hole": {"density_of_states": 1.6, "harmonic_mean": 0.68}}}, "run_times": ["HSE06 relaxation and search for lower electronic states in our DFT code, 3 runs (160 atoms): 22 to 27 s each on one H200.", "HSE06 in our DFT code: both charges' relaxations, the points of both curves, and the searches for lower electronic states (160 atoms): 150 s on one H200.", "HSE06 relaxation of the perfect supercell, and band edges in the primitive cell, in our DFT code (160 atoms): 12 s on one H200.", "HSE06 electron–phonon couplings with the band edges in our DFT code (160 atoms): 99 s on one H200.", "DD-r²SCAN in our DFT code: both charges' relaxations, the points of both curves, and the searches for lower electronic states (160 atoms): 212 s on one H200.", "DD-r²SCAN relaxation of the perfect supercell, and band edges in the primitive cell, in our DFT code (160 atoms): 13 s on one H200.", "HISS in our DFT code: both charges' relaxations, the points of both curves, and the searches for lower electronic states (160 atoms): 192 s on one H200.", "HISS relaxation of the perfect supercell, and band edges in the primitive cell, in our DFT code (160 atoms): 33 s on one H200.", "r²SCAN in our DFT code: both charges' relaxations, the points of both curves, and the searches for lower electronic states (160 atoms): 753 s on 32 vCPUs (AMD EPYC).", "r²SCAN relaxation of the perfect supercell, and band edges in the primitive cell, in our DFT code (160 atoms): 23 s on 32 vCPUs (AMD EPYC)."]}